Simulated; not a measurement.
{"formula": "KAgS", "space_group": "Pnma", "property": "refractive index and optical absorption", "method": {"name": "r²SCAN+rVV10 by independent particles, moved to HSE06's gap, without excitons, local fields, phonons or spin–orbit coupling", "program": "dft", "known_error": "In our tests on 54 crystals with direct gaps over 1.2 eV, it missed the refractive index measured below the gap by 3% on average, while Abbe numbers were about a quarter too high, and absorption near the edge was often only half the measured."}, "notes": ["The onsets share the error of HSE06's gap. In our tests on 80 compounds of Cu or Ag, HSE06 missed the measured gap by 0.35 eV on average, and was usually too narrow.", "The remaining notes are on the crystal's structure and ground state.", "r²SCAN+rVV10 puts Cu's and Ag's filled d levels too high, so such a compound's gap is typically 0.6 to 1.1 eV too narrow, and can close."], "structure": {"cell": {"a": 10.48, "b": 5.728, "c": 6.09}, "sites": [["K", "4c", 0.1541, 0.25, 0.468], ["Ag", "4a", 0, 0, 0], ["S", "4c", 0.3991, 0.25, 0.7567]], "relaxed_in": "r²SCAN+rVV10", "starting_structure": "a calculated one, made by putting other elements into a structure from the Materials Project or the Crystallography Open Database and relaxing it with the learned potential PET-OMat"}, "values": {"refractive_index_at_long_wavelengths": 1.99, "electronic_permittivity": 3.96, "refractive_index_at_589_nm": 2.1, "refractive_index_at_589_nm_by_polarisation": {"along a": 1.95, "along b": 2.27, "along c": 2.06}, "birefringence_at_long_wavelengths": 0.237, "birefringence_at_589_nm": 0.315, "abbe_number": 12, "onset_of_direct_absorption_at_1_per_μm_eV": 3.41, "onset_above_band_gap_eV": 0.17, "onset_of_direct_absorption_at_10_per_μm_eV": 3.63, "direct_absorption_at_589_nm_per_μm": 0, "efficiency_of_an_ideal_solar_cell_0.5_μm_thick_by_direct_absorption_percent": 1.6}, "ground_state": {"method": "r²SCAN+rVV10", "program": "dft", "energy_above_hull_meV_per_atom": 18, "magnetic_order": "none"}, "notes_on_the_results": {"notes": ["Every transition is moved up by 0.76 eV, which makes the least direct gap 3.31 eV, as in HSE06. The band gap in HSE06 is 3.24 eV, and without phonons nothing is absorbed between the two.", "The transition across r²SCAN+rVV10's least direct gap, at Γ, is forbidden or nearly so: its Kane energy 2|p|²/m is under 0.01 eV. The first transition at that point whose mean Kane energy is 1 eV or more lies 0.23 eV higher.", "Some polarisation reaches 1 per μm at 3.37 eV, and at 3.78 eV all of them do, a spread of 0.41 eV. By axis, it is first reached at 3.72 eV along a, 3.37 eV along b and 3.78 eV along c.", "Up to 10 eV, the mean ε₂, smoothed by 0.1 eV, has peaks of 3.2 at 4.0 eV, 7.4 at 5.3 eV and 2.9 at 8.4 eV.", "The remaining notes are on the crystal's structure and ground state.", "The crystal lies 18 meV per atom above another structure of this formula, one from our own calculations in space group P6_3/mmc."]}, "run_times": {"this_property": ["HSE06 single point with band energies (12 atoms, 32 k-points, bands at 1 k-point): 11 s on 16 vCPUs (AMD EPYC).", "r²SCAN+rVV10 single point with independent-particle optics (12 atoms, 48 k-points, 24-point k-mesh for the optics, 133 bands, k·p interpolation between the k-points): 48 s on 4 vCPUs (AMD EPYC).", "r²SCAN+rVV10 single point with independent-particle optics (12 atoms, 48 k-points, 1 k-point for the optics, 27 empty bands): 21 s on 4 vCPUs (AMD EPYC).", "Together these used 7.5 vCPU-minutes."]}}